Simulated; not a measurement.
{"formula": "Pb2VO(PO4)2", "space_group": "P2_1/c", "property": "relaxed structure and formation energy", "method": {"name": "r²SCAN+U (U = 1 eV on V)", "program": "dft", "known_error": "On oxides and halides with a U in our tests, it missed measured formation enthalpies by 0.03 eV per atom and volumes by 1% on average. Its competing phases and elements may have used any of our builds. Put on one zero, their energies agreed within 0.13 meV per atom in nine of ten, but about one magnetic run in fifty ended in another state."}, "notes": ["A learned potential took the relaxation's first steps, and DFT finished it. No distortion of lower symmetry was looked for, except any that an order of spins or orbitals brings, so the crystal may be unstable against one.", "The values with spin–orbit coupling rest on a further run, with no atom moved and the spins started along c. All the others leave it out. In our tests on four compounds of Pb, formation energies lay 0.12 eV per atom below measured enthalpies on average without the coupling, and 0.03 below with it.", "The hull is built from a list of measured and predicted phases of these elements, in the same method. Most of those were relaxed by a learned potential and then loosely by DFT, which in a few left the potential's cell as it was.", "The energies of the metals with a U, and of O₂, F₂ and Cl₂, each have a shift that is fitted to measured formation enthalpies.", "A label such as Pb1 counts that element's sites, in the structure's order.", "The formation energy is relative to fcc Pb, V's fitted energy, black P (measured enthalpies usually start from red P or else from white P, which lies higher) and O₂'s fitted energy.", "Our list of phases has no other structure of this formula, so none was compared.", "In our tests on six oxides and oxyhalides of Ti or V with one d electron, the gap in r²SCAN with a U was 0.1 to 0.7 eV too narrow in three, but about 0.8 too wide in the three whose measured gaps are only 0.1 to 0.2 eV.", "r²SCAN+U can choose the wrong magnetic order, or give one to a crystal that really has none.", "A U can give moments to a compound with one d electron that really has none, as it does the metal SrVO₃, and VO₂, whose ions really pair."], "caution": "Some of these results are doubtful; see the notes after them.", "values": {"formation_energy_eV_per_atom": -2.298, "energy_above_hull_meV_per_atom": 0, "band_gap_eV": 2.24, "gap_is_direct": true, "least_direct_gap_eV": 2.24, "density_g_per_cm3": 5.78, "volume_Å3_per_atom": 13.78, "magnetic_order": "antiferromagnetic", "kind_of_order_is_decided_in_this_method": false, "net_moment_μB_per_formula_unit": 0.0, "formation_energy_with_spin_orbit_eV_per_atom": -2.248, "band_gap_with_spin_orbit_eV": 2.22, "dimensions_of_bonding": 3, "is_polar": false, "nearest_neighbours_Å": {"P–O": 1.53, "V–O": 1.6, "Pb–O": 2.33}, "neighbours": {"Pb1": "6 O at 2.33 to 2.85 Å [1 more O at 3.02 Å]", "Pb2": "7 O at 2.45 to 2.79 Å [1 more O at 3.18 Å]", "V": "6 O (1 at 1.60, 4 at 1.96 to 2.04 and 1 at 2.40 Å) [VO₆ octahedron, uneven bonds, angles 73 to 101°]", "P1 and P2": "4 O at 1.53 to 1.56 Å", "O1": "1 P at 1.55 Å and 2 Pb at 2.33 and 2.69 Å", "O2": "1 P at 1.54 Å and 3 Pb (1 at 2.44, 1 at 2.79 and 1 at 2.85 Å)", "O3": "1 P at 1.56 Å and 2 Pb at 2.50 and 2.60 Å", "O4": "1 P at 1.54 Å, 1 V at 2.40 Å and 1 Pb at 2.45 Å", "O5, O6 and O8": "1 P at 1.53 to 1.55 Å, 1 V at 1.96 to 2.04 Å (P–O–V 124 to 136°) and 1 Pb at 2.65 to 2.80 Å", "O7": "1 V at 1.60 Å and 1 Pb at 2.74 Å (V–O–Pb 135°)", "O9": "1 P at 1.54 Å, 1 V at 1.98 Å (P–O–V 144°) and 1 Pb at 2.49 Å"}, "shortest_distances_of_other_pairs_Å": {"Pb–V": 3.66}, "lowest_mixture_of_other_formulas": [{"formula": "Pb3(PO4)2", "space_group": "C2/c", "share_of_atoms": 0.371, "formation_energy_eV_per_atom": -2.159, "structure_is_from": "the Materials Project"}, {"formula": "Pb2V3O(PO4)4", "space_group": "C2/c", "share_of_atoms": 0.371, "formation_energy_eV_per_atom": -2.44, "structure_is_from": "the Materials Project"}, {"formula": "PbVO2(PO4)", "space_group": "P2_1/c", "share_of_atoms": 0.257, "formation_energy_eV_per_atom": -2.274, "structure_is_from": "the Materials Project"}], "energy_above_that_mixture_meV_per_atom": -5}, "measured": ["Measured at 293 K: a = 9.863 Å, b = 9.016 Å, c = 8.747 Å and β = 100.96° (Shpanchenko et al., Acta Crystallographica C, 2006; COD 2015586). The relaxed volume is 1.1% larger. In the measured cell, the relaxed fractional coordinates put every atom within 0.09 Å of its measured place.", "The measured magnetic order is antiferromagnetic, in a columnar pattern, at 1.5 K, by neutron diffraction, on a single crystal (Bettler et al., arXiv:1902.11172, 2019).", "The measured ordered moment of its V atoms is 0.68 μB, at 1.5 K, by neutron diffraction, on a single crystal (Bettler et al., arXiv:1902.11172, 2019).", "The measured Néel temperature is 3.5 K, by neutron diffraction, on a single crystal (Bettler et al., arXiv:1902.11172, 2019).", "A real order can be non-collinear, or repeat over a longer distance than any of the few arrangements that are calculated.", "An ordered moment that is measured by neutrons includes the orbital part, and in an antiferromagnet is lowered by zero-point fluctuations of the spins, while a calculated one is the spin within a sphere.", "Measured: volume 13.64 Å³/atom (293 K, diffraction)."], "structure": {"cell": {"a": 9.872, "b": 9.061, "c": 8.774, "beta": 100.51}, "sites": [["Pb", "4e", 0.1396, 0.1926, 0.0205], ["Pb", "4e", 0.2158, 0.643, 0.8941], ["V", "4e", 0.437, 0.0009, 0.7425], ["P", "4e", 0.0756, 0.5468, 0.232], ["P", "4e", 0.4671, 0.2498, 0.4958], ["O", "4e", 0.0565, 0.0991, 0.3777], ["O", "4e", 0.0601, 0.1213, 0.7509], ["O", "4e", 0.0903, 0.6177, 0.3958], ["O", "4e", 0.2048, 0.5847, 0.164], ["O", "4e", 0.3703, 0.1518, 0.5731], ["O", "4e", 0.3712, 0.1493, 0.8839], ["O", "4e", 0.4008, 0.5347, 0.7239], ["O", "4e", 0.4289, 0.6617, 0.3885], ["O", "4e", 0.4384, 0.6505, 0.0807]], "relaxed_in": "r²SCAN+U (U = 1 eV on V)", "before_relaxation": {"source": "a measured one from the Crystallography Open Database", "space_group": "P2_1/c", "cell": {"a": 9.863, "b": 9.016, "c": 8.747, "beta": 100.96}, "sites": [["Pb", "4e", 0.1423, 0.1923, 0.0191], ["Pb", "4e", 0.2141, 0.6465, 0.8955], ["V", "4e", 0.4377, 0.0011, 0.7442], ["P", "4e", 0.0724, 0.5482, 0.2318], ["P", "4e", 0.4663, 0.2494, 0.4948], ["O", "4e", 0.057, 0.0999, 0.373], ["O", "4e", 0.057, 0.1187, 0.7459], ["O", "4e", 0.0943, 0.6158, 0.3982], ["O", "4e", 0.197, 0.59, 0.1619], ["O", "4e", 0.3736, 0.1486, 0.5752], ["O", "4e", 0.3737, 0.1513, 0.8872], ["O", "4e", 0.4046, 0.5352, 0.7205], ["O", "4e", 0.4279, 0.6631, 0.3911], ["O", "4e", 0.4375, 0.6485, 0.0825]]}}, "notes_on_the_results": {"notes": ["The lowest orders that were compared lie within 1 meV per magnetic atom of each other, so in this method the crystal would order only below about 10 K, if at all, unless other pairs of spins couple more strongly.", "Through its 6 O, Pb1 shares edges with 1 Pb and 1 P, and corners with 4 Pb (Pb–O–Pb 117 to 122°), 2 V and 4 P. Through its 7 O, Pb2 shares edges with 1 Pb, 1 V and 2 P, and corners with 2 Pb, 2 V and 2 P. Through its 6 O, V shares an edge with 1 Pb, and corners with 4 Pb and 5 P. Through its 4 O, P1 shares an edge with 1 Pb, and corners with 6 Pb and 1 V. Through its 4 O, P2 shares edges with 2 Pb, and corners with 4 V.", "The relaxed crystal is itself among the listed phases, one from the Materials Project, and the Materials Project or the COD lists a sample in its space group.", "The magnetic order is undecided, since the lowest states are too close to rank with confidence.", "The gap depends on the order: in r²SCAN+U and on the same k-points, another state, with a net moment of 1.0 μB per formula unit, has a gap that is 0.23 eV narrower.", "Occupations of the d shells' natural orbitals, out of 1 for each spin, with U = 1 eV on V: V, majority 0.99, 0.37, 0.28, 0.27, 0.23 and minority 0.32, 0.22, 0.21 × 2, 0.08.", "The electrons with a U may settle in several states, and this is the lowest that a search found in this cell.", "The band gap is direct, at the zone-boundary point k = (0, 0, 0.5). Here k is in the reciprocal axes of the conventional cell."]}, "run_times": {"relaxation_and_ground_state": ["The learned potential PET-OMat, first guess at the structure, which DFT may not use (56 atoms): 25 s on 4 vCPUs (AMD EPYC).", "r²SCAN+U single point, 24 runs: from 10 s (56 atoms, 12 k-points, light settings) to 1.8 min (56 atoms, 60 k-points, spin-polarised) on 16 vCPUs (AMD EPYC), summing to 12 min.", "r²SCAN+U search for the lowest filling of the orbitals, 2 runs (56 atoms, 4 k-points, spin-polarised, light settings): 65 s to 2.2 min each on 4 vCPUs (AMD EPYC).", "r²SCAN+U relaxation (56 atoms, 18 k-points, spin-polarised, 8 steps): 59 s on 16 vCPUs (AMD EPYC).", "r²SCAN+U single point with band energies, 3 runs (56 atoms, spin-polarised): from 47 s (12 k-points, bands at 11 k-points) to 2.8 min (60 k-points, bands at 60 k-points) on 16 vCPUs (AMD EPYC), summing to 5.1 min.", "r²SCAN+U+SOC single point with band energies (56 atoms, 12 k-points, bands at 11 k-points): 2.0 min on 16 vCPUs (AMD EPYC).", "Together these used 5.7 vCPU-hours."]}}